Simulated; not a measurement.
{"formula": "Cu2InGaTe2Se2", "space_group": "C2", "property": "point defect", "of": {"defect": "Co on Cu's site", "site": ["Cu", "2b", 0, 0.2748, 0.5]}, "method": {"name": "HSE06 supercell at one k-point, with the atoms held where r²SCAN+rVV10 left them after a search in PBEsol, and corrected for its size", "program": "VASP 6.6.1, with our DFT code for the band gap and the permittivities, our DFT code for the step to the valence-band top, and pydefect 0.10.1 for the correction", "known_error": "Twelve levels of V to Ni in five semiconductors, none an oxide or halide, lay 0.2 eV too near the valence band on average and up to 0.75. Any check of this hybrid's levels against measurement, here or in the notes, used r²SCAN's step from the supercell's highest filled level to the valence-band top. None was repeated with the hybrid's own step, which is used here. That step is calculated in our DFT code, and is taken to be the same in VASP."}, "notes": ["Charges from +4 to −2 were calculated, in a supercell of 48 atoms whose images lie 11.0 Å apart. There, at one mean-value k-point, away from Γ, VASP relaxed 38 defect structures with PBEsol, and then, with r²SCAN+rVV10, the best at each charge that the defect held. A relaxation stops, often at its first step in the second functional, once it is predicted to gain under 4 meV more in the first or 8 meV in the second, and that gain is counted. One that runs out of steps may have up to 50 meV left. The size correction (after Kumagai and Oba) uses a static permittivity of 12.0 to 12.6 by axis, from our DFT code's perturbation theory with r²SCAN. That functional gives this crystal a direct gap of only 0.38 eV, so the permittivity is a rough one, from a coarse k-mesh that avoids the points of high symmetry. Of two sites it is on the one that is lowest at a charge of +2, by 0.03 eV in PBEsol. Its other charges were started only there, and on another site its levels may differ.", "Where Co has a partly filled d or f shell, its levels are less sure, since its structures and spins come from semilocal functionals, and a hybrid too can misplace such a shell.", "Only the nearest neighbours are listed, so longer bonds may be left out.", "The remaining notes are on the crystal's structure and ground state.", "r²SCAN+rVV10 puts Cu's and Ag's filled d levels too high, so such a compound's gap is typically 0.6 to 1.1 eV too narrow, and can close.", "With spin–orbit coupling a gap in r²SCAN+rVV10 is usually too narrow, so it needn't be nearer the real one than the gap without."], "values": {"host_band_gap_eV": 0.97, "stable_charges": [1, 0], "transition_levels": [{"charges": "+1/0", "above_valence_band_eV": 0.49, "below_conduction_band_eV": 0.49}]}, "structure": {"cell": {"a": 8.336, "b": 11.744, "c": 5.893, "beta": 134.89}, "sites": [["Cu", "2a", 0, 0, 0], ["Cu", "2b", 0, 0.2748, 0.5], ["In", "2a", 0, 0.5055, 0], ["Ga", "2b", 0, 0.769, 0.5], ["Te", "4c", 0.2236, 0.1433, 0.9858], ["Se", "4c", 0.2354, 0.8826, 0.4725]], "relaxed_in": "r²SCAN+rVV10", "starting_structure": "a calculated one from the Materials Project"}, "ground_state": {"method": "r²SCAN+rVV10", "program": "our DFT code", "energy_above_hull_meV_per_atom": 34, "magnetic_order": "none"}, "notes_on_the_results": {"notes": ["VASP then ran HSE06 on three of the defect's structures and on the perfect cell, with the atoms held. Those are the states that were stable in r²SCAN or might become so, with any other spin that lay lowest in PBEsol but that neither of the two could hold, and the hybrid hasn't tested any other charge. The valence-band top is the perfect cell's highest level, moved by HSE06's own step from its k-point to the true top, and the gap of 1.0 eV is HSE06's by our DFT code. These values leave out spin–orbit coupling, which narrows the ground state's gap by 0.11 eV. The step from the perfect cell's highest filled level to the valence-band top is 0.21 eV, by two HSE06 runs in our DFT code on r²SCAN+rVV10's structures: the perfect supercell at its one k-point, and the crystal's own cell on a k-mesh. Having only one k-point shifts that level, usually downwards through the exact exchange, and counting the step from it cancels that error.", "As the Fermi level rises through the gap, the defect's charge goes from +1 to 0. (+1/0) lies 0.49 eV above the valence-band top and 0.49 eV below the conduction-band bottom. No negative state was found to be stable in the gap.", "Counting from the valence-band top, the study from r²SCAN+rVV10's energies, in the same gap, has (+1/0) at 0.45 eV.", "At a charge of +1, with three unpaired electrons and 91% of the atoms' spin on one Co, it has 2 Se at 2.43 Å and 2 Te at 2.58 Å, where Cu had 2 Se at 2.45 Å and 2 Te at 2.55 Å. At a charge of 0, with two unpaired electrons and 97% of the atoms' spin on one Co, it has 2 Se at 2.40 Å and 2 Te at 2.58 Å, where Cu had 2 Se at 2.45 Å and 2 Te at 2.55 Å.", "In HSE06 some of the charge is in a band at a charge of +2, so that state is left out."]}, "run_times": {"this_property": ["Our DFT code, r²SCAN single point, 2 runs (8 atoms): 21 s (48 k-points) and 23 s (200 k-points) on 4 vCPUs.", "Our DFT code, r²SCAN single point with band energies (8 atoms, 128 k-points, bands at 180 k-points): 18 s on 16 vCPUs (AMD EPYC).", "Our DFT code, r²SCAN single point with band energies, 2 runs (8 atoms): 15 s (128 k-points, bands at 5 k-points) and 19 s (112 k-points, bands at 4 k-points) on 4 vCPUs.", "Our DFT code, HSE06 single point with band energies (8 atoms, 75 k-points, bands at 2 k-points): 2.3 min on 16 vCPUs (AMD EPYC).", "Our DFT code, HSE06 single point (8 atoms, 75 k-points): 77 s on 16 vCPUs (AMD EPYC).", "Our DFT code, r²SCAN DFPT permittivity and Born charges with their ground state (8 atoms, 45 k-points): 8.3 min on 4 vCPUs (Intel Xeon 6975P-C).", "Our DFT code, r²SCAN DFPT Γ-point phonons with their ground state (8 atoms, 45 k-points): 45 min on 4 vCPUs (Intel Xeon 6975P-C).", "pydefect, finite-size charge corrections, 40 runs: 2 to 3 s each on 4 vCPUs (AMD EPYC), summing to 87 s.", "Our DFT code, HSE06 single point of the perfect supercell for the step to the valence-band top (48 atoms, 1 k-point): 16 s on 16 vCPUs (Intel Xeon).", "Our DFT code, HSE06 single point with band edges for the step to the valence-band top (8 atoms, 125 k-points): 15 s on 16 vCPUs (Intel Xeon).", "Its runs, timed or not, include those on the perfect crystal, and the semilocal search for the defect's structures."]}}